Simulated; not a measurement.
{"formula": "Zn2SnSiAs4", "space_group": "I-42m", "property": "surface energy and band edges", "of": {"face": "(1 1 0)", "termination": "half a plane of Zn, with As at 0.16 Å beneath it as cut"}, "method": {"name": "r²SCAN on a slab, with HSE06 for the band edges that are marked so", "program": "dft", "known_error": "In our tests on ten faces, ionisation energies were on average 0.4 eV off in HSE06 and 0.8 in r²SCAN, and up to 1.1 and 1.7 too low (MgO), and seven faces' affinities 0.3 and 0.4 eV off on average, and up to 0.9 and 1.2; the surface energy is untested."}, "notes": ["The cut leaves half of one plane on each side, and a face that ends in a whole plane can have very different values.", "The cut breaks 8.7 Zn–As (2.44 Å) and 4.3 Sn–As (2.64 Å) bonds per nm², for the two new faces together.", "The slab is bare and stoichiometric. A learned potential (PET-OMat) chose its cut and starting positions, from which r²SCAN relaxed it, with its middle held. A reconstruction may have been missed.", "The values leave out spin–orbit coupling."], "caution": "Some of these results are doubtful; see the notes after them.", "values": {"surface_energy_J_per_m2": 0.9, "ionisation_energy_eV": 4.73, "electron_affinity_eV": 4.34, "ionisation_energy_hse06_eV": 4.92, "electron_affinity_hse06_eV": 4.18, "gap_at_face_eV": 0.38, "tensile_surface_stress_averaged_over_directions_N_per_m": 0.4, "outer_atoms_move_out_from_slab_middle_A": {"Zn": -0.82}}, "structure": {"cell": {"a": 5.702, "c": 11.432}, "sites": [["Zn", "4d", 0, 0.5, 0.25], ["Sn", "2a", 0, 0, 0], ["Si", "2b", 0, 0, 0.5], ["As", "8i", 0.2297, 0.2297, 0.3697]], "relaxed_in": "r²SCAN", "starting_structure": "a calculated one from the Alexandria database", "slab": {"atoms": 40, "thickness_A": 20.2, "surface_cell": {"a": 7.0, "b": 7.0, "gamma": 109.6}}}, "ground_state": {"method": "r²SCAN", "program": "dft", "energy_above_hull_meV_per_atom": 15, "magnetic_order": "none"}, "notes_on_the_results": {"notes": ["Relaxing forms new As–As bonds of 2.56 Å.", "It moves As atoms by up to 1.5 Å, so the values are of a face that has rearranged, and may no longer end as it was cut.", "Another cut of this face gives 0.81 J/m², as the mean of its two sides.", "The remaining notes are on the crystal's structure and ground state.", "In r²SCAN, a gap as narrow as this crystal's is often half the real one, or less."]}, "run_times": {"this_property": ["The learned potential PET-OMat, first guess at the structure, which DFT may not use (8 atoms): 9 s on 4 vCPUs (Intel Xeon).", "The learned potential PET-OMat, screening and relaxations of candidate slabs, 3 runs (at most 128 atoms): from 44 s (1 face) to 5.8 min (13 faces) on 16 vCPUs (AMD EPYC), summing to 7.5 min.", "r²SCAN relaxation in a fixed cell, 11 runs (cell with vacuum): from 14 s (24 atoms, 16 k-points, 4 steps) to 85 s (24 atoms, 16 k-points, 15 steps) on 16 vCPUs, summing to 9.0 min.", "r²SCAN single point, 11 runs: from 13 s (8 atoms, 150 k-points) to 2.0 min (8 atoms, 1,040 k-points) on 4 vCPUs (AMD EPYC), summing to 7.3 min.", "r²SCAN single point, 14 runs (cell with vacuum): from 11 s (32 atoms, 25 k-points) to 86 s (32 atoms, 80 k-points) on 16 vCPUs (AMD EPYC), summing to 9.5 min.", "r²SCAN single point with band energies, 4 runs (cell with vacuum): from 32 s (32 atoms, 25 k-points, bands at 28 k-points) to 2.4 min (64 atoms, 15 k-points, bands at 18 k-points) on 16 vCPUs (AMD EPYC), summing to 5.8 min.", "r²SCAN single point with band energies, 2 runs (8 atoms, bands at 1 k-point): 7 s (75 k-points) and 11 s (5×5×5 k-mesh) on 4 vCPUs (AMD EPYC).", "HSE06 single point with band energies (8 atoms, 75 k-points, bands at 2 k-points): 17 s on 16 vCPUs (AMD EPYC).", "HSE06 single point, 5 runs (cell with vacuum): from 54 s (24 atoms, 9 k-points) to 2.8 min (48 atoms, 6 k-points) on 16 vCPUs (AMD EPYC), summing to 7.0 min.", "Together these used 11 vCPU-hours.", "These runs were for 5 cuts of its faces together."]}}